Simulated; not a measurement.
{"formula": "Cr3Si", "space_group": "Pm-3n", "property": "Bader charges", "method": {"name": "r²SCAN, with Bader's analysis of the density", "program": "our DFT code", "known_error": "In our tests on over 100 crystals, our DFT code's and VASP's mean charges of an element differed by 0.01 e in the median, and by about 0.3 e at most, in perchlorates, where our DFT code's match a calculation with all the electrons."}, "notes": ["A Bader charge is not an oxidation state: in a salt it's usually smaller, and in an alloy it also counts how the atoms share the space.", "Our own script averages the atoms' charges, and gives any maximum of the density on a bond between two like atoms of a non-metal or metalloid to those atoms.", "Electrons between the atoms, as in an electride, count as an atom's unless the density has a maximum there.", "The remaining notes are on the crystal's structure and ground state.", "r²SCAN can give a metal moments that are too large, or that the real one lacks, and can choose the wrong order."], "caution": "The crystal's structure or ground state is in some doubt; see the notes after the results.", "structure": {"cell": {"a": 4.509}, "sites": [["Cr", "6c", 0.25, 0, 0.5], ["Si", "2a", 0, 0, 0]], "relaxed_in": "r²SCAN", "starting_structure": "a measured one from the Crystallography Open Database"}, "values": {"mean_charges_e": {"Cr": 0.31, "Si": -0.93}, "mean_basin_volumes_Å3": {"Cr": 10.5, "Si": 14.3}}, "ground_state": {"method": "r²SCAN", "program": "our DFT code", "energy_above_hull_meV_per_atom": 0, "magnetic_order": "antiferromagnetic"}, "notes_on_the_results": {"notes": ["The remaining notes are on the crystal's structure and ground state.", "Learned potentials relaxed some other structures of this formula and put them higher, and DFT didn't calculate them, so one may still be lower.", "In its magnetic order, a distortion strains the crystal by up to 0.4%, which is averaged out in the structure that is given."]}, "run_times": {"this_property": ["Our DFT code, r²SCAN single point with Bader charges (8 atoms, 1,024 k-points, spin-polarised): 1.8 min on 4 vCPUs (AMD EPYC)."]}}